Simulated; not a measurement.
{"formula": "SrZnAsH", "space_group": "P4/nmm", "property": "relaxed structure and formation energy", "method": {"name": "r²SCAN", "program": "dft", "known_error": "On compounds other than oxides and halides in our tests, it missed measured formation enthalpies by 0.06 eV per atom and volumes by 1.6% on average. Its competing phases and elements may have used any of our builds. Put on one zero, their energies agreed within 0.13 meV per atom in nine of ten, but about one magnetic run in fifty ended in another state."}, "notes": ["A learned potential took the relaxation's first steps, and DFT finished it. No distortion of lower symmetry was looked for, except any that an order of spins or orbitals brings, so the crystal may be unstable against one.", "The hull is built from a list of measured and predicted phases of these elements, in the same method. Most of those were relaxed by a learned potential and then loosely by DFT, which in a few left the potential's cell as it was.", "The formation energy leaves out zero-point energy, which matters with so much hydrogen.", "The formation energy is relative to fcc Sr (ferromagnetic in r²SCAN, unlike the real metal; the moments lower that metal by about 8 meV per Sr atom), hcp Zn, black As (not its usual form) and H₂ molecules."], "structure": {"origin_choice": 2, "cell": {"a": 4.105, "c": 8.965}, "sites": [["Sr", "2c", 0.25, 0.25, 0.3462], ["Zn", "2a", 0.75, 0.25, 0], ["As", "2c", 0.25, 0.25, 0.8287], ["H", "2b", 0.75, 0.25, 0.5]], "relaxed_in": "r²SCAN", "before_relaxation": {"source": "a calculated one, made by putting other elements into a structure from the Materials Project or the Crystallography Open Database and relaxing it with the learned potential PET-OMat", "space_group": "P4/nmm", "origin_choice": 2, "cell": {"a": 4.154, "c": 8.922}, "sites": [["Sr", "2c", 0.25, 0.25, 0.3456], ["Zn", "2a", 0.75, 0.25, 0], ["As", "2c", 0.25, 0.25, 0.8263], ["H", "2b", 0.75, 0.25, 0.5]]}}, "values": {"formation_energy_eV_per_atom": -0.786, "energy_above_hull_meV_per_atom": 64, "cohesive_energy_eV_per_atom": 2.9, "band_gap_eV": 0.97, "gap_is_direct": true, "least_direct_gap_eV": 0.97, "density_g_per_cm3": 5.03, "volume_Å3_per_atom": 18.89, "magnetic_order": "none", "dimensions_of_bonding": 3, "is_polar": false, "nearest_neighbours_Å": {"Sr–H": 2.47, "Zn–As": 2.56}, "neighbours": {"Sr": "4 H at 2.47 Å and 4 As at 3.30 Å [SrH₄As₄ square antiprism]", "Zn": "4 As at 2.56 Å and 4 Zn at 2.90 Å [ZnAs₄ tetrahedron]", "As": "4 Zn at 2.56 Å and 4 Sr at 3.30 Å", "H": "4 Sr at 2.47 Å"}, "shortest_distances_of_other_pairs_Å": {"Sr–Zn": 3.72}, "lowest_mixture_of_other_formulas": [{"formula": "SrZnH4", "space_group": "Pnma", "share_of_atoms": 0.375, "formation_energy_eV_per_atom": -0.417, "structure_is_by_analogy": true}, {"formula": "Sr2ZnAs2", "space_group": "Ibam", "share_of_atoms": 0.312, "formation_energy_eV_per_atom": -1.153, "structure_is_by_analogy": true}, {"formula": "SrZn2As2", "space_group": "P-3m1", "share_of_atoms": 0.312, "formation_energy_eV_per_atom": -0.815, "structure_is_from": "the Materials Project"}], "energy_above_that_mixture_meV_per_atom": -15}, "notes_on_the_results": {"notes": ["Through its 4 As and 4 H, Sr shares faces with 4 Sr, edges with 4 Sr and 4 Zn, and corners with 4 Sr and 8 Zn. Through its 4 As, Zn shares edges with 4 Sr and 4 Zn, and corners with 8 Sr and 4 Zn (Zn–As–Zn 106°).", "The crystal lies 64 meV per atom above another structure of this formula, one from Alexandria in space group P3m1. That structure has a formation energy of −0.850 eV per atom and 18.6 Å³ per atom, and is listed with 4 atoms in its primitive cell. On its own mesh of k-points, that structure's gap is 1.6 eV in r²SCAN.", "No moments survive from a start with parallel spins.", "The band gap is direct, at Z.", "At its size, the gap in r²SCAN is typically 20 to 40% too narrow, by our tests, and can be under half the real one."]}, "run_times": {"relaxation_and_ground_state": ["The learned potential PET-MAD, first guess at the structure, which DFT may not use (8 atoms): 11 s on 4 vCPUs (AMD EPYC).", "r²SCAN single point, 3 runs (8 atoms): from 8 s (64 k-points, spin-polarised) to 16 s (512 k-points) on 4 vCPUs (Intel Xeon), summing to 36 s.", "r²SCAN relaxation (8 atoms, 128 k-points, 6 steps): 17 s on 4 vCPUs (Intel Xeon).", "r²SCAN single point with band energies, 2 runs (8 atoms, 64 k-points): 6 s (bands at 11 k-points) and 13 s (bands at 64 k-points) on 4 vCPUs (Intel Xeon).", "Together these used 5.5 vCPU-minutes."]}}